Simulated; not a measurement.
{"property": "adsorption energy", "adsorbate": "N", "adsorbate_name": "nitrogen atom", "adsorbate_formula": "N", "surface": "a free monolayer of MoSe₂", "series": ["Adsorption of single atoms on a free monolayer of MoSe₂, changing the element", "Adsorption of NHx on a free monolayer of MoSe₂, changing the number of H", "Adsorption of N on layered materials, changing the material"], "definition": "The energy of the slab with one adsorbate, less those of the relaxed clean slab and the free adsorbate, so that a negative one means binding. It has no zero-point, thermal or spin–orbit term.", "method": "Plane-wave PAW DFT, with a dipole correction and Gaussian smearing of 0.01 eV, extrapolated to none. r²SCAN+rVV10 relaxed the slabs at a cutoff of 570 eV with a shifted 2×2 mesh. rev-vdW-DF2, RPBE-D3, HSE06-D3 and ωB97M-V are self-consistent single points on those structures, at 510 eV (570 for ωB97M-V). D3 is the dftd3 library's, with zero damping for RPBE and Becke–Johnson damping for HSE06. The free adsorbate is in a box, at Γ. The DFT code's cutoffs are the middle of a smooth edge, and its single points have its search for lower electronic states. Its runs with the adsorbate are spin-polarised, with the total moment held.", "slab": "The sheet has the bulk crystal's lattice, and one atom is held so that it can't drift. Its cell has 32 Se and 16 Mo, and one adsorbate on one side, which is 0.66 per nm².", "search": "The learned potential PET-MAD with D3 proposed poses from 64 starts and 8 further moves, and a second search proposed other sites for a product. DFT took a few steps in 6 trials, starting with 1 or 3 unpaired electrons, and went on to relax 2. The search didn't look for reactions with the surface or for sites beneath it, which may lie lower. Starts were put in contact, so a barrier may lie between the gas and a structure here.", "known_errors": "Against 9 measured energies of hydrocarbons, N₂ and CO on graphite or graphene, r²SCAN+rVV10 passed our check. It missed them by 0.01 eV on average (3% of their mean), and changes between like cases by 0.02 eV (7%). The other methods' errors in the energies were 6% in rev-vdW-DF2 and 6% in RPBE-D3. None of those adsorbates was a radical or a reactive fragment, so this case counts as unchecked. In 76 adsorptions of molecules on silicon and, less often, its oxide and nitride, mostly weak ones, the mean differences from our values corrected to CCSD(T) were 8% (0.05 eV) for r²SCAN+rVV10, 10% for rev-vdW-DF2, 12% for ωB97M-V, 15% for RPBE-D3 and 17% for HSE06-D3. In 70 random cases, two searches that were at least as thorough as this one differed by over 0.05 eV in five (by up to 1.2 eV, or about 50%), and in a sixth only one of them found a minimum with the molecule whole. So a lower structure is missed in a few per cent or more. In 25 cases, 1.3 to 2 times the area moved the energy by 0.02 eV on average (1%), and 0.19 at most. In 27 cases on nine crystalline faces, a slab half as thick again moved it by 0.01 eV on average (1%) and 0.08 at most, but on rutile TiO₂(110) the thickness moved it by up to 0.3 eV (12%).", "adsorption_energy_eV": {"r²SCAN+rVV10": -1.88, "rev-vdW-DF2": -2.42, "RPBE-D3": -1.84, "HSE06-D3": -1.81, "ωB97M-V": -1.61}, "agreement": "The 5 functionals agree on the sign. They span 0.81 eV, or 43% of r²SCAN+rVV10's value.", "the_same_from_half_of_N2_eV": {"r²SCAN+rVV10": 2.91, "rev-vdW-DF2": 2.74, "RPBE-D3": 3.22, "HSE06-D3": 3.09, "ωB97M-V": 3.4}, "lower_product_from_another_start": {"about": "So in r²SCAN+rVV10 the whole adsorbate is at best metastable. The barrier to this wasn't calculated and may be high, and other products may lie lower.", "binding": "It has become NSe (with Se from the slab, bonded to the surface's Mo). Within the slab 3 Mo–Se bonds opened.", "energy_from_the_same_zero_eV": {"r²SCAN+rVV10": -2.74, "rev-vdW-DF2": -3.23, "RPBE-D3": -2.99, "HSE06-D3": -2.48, "ωB97M-V": -2.55}}, "in_r²SCAN+rVV10": {"geometry": {"about": "A bond here is a distance within 0.4 Å of the sum of two covalent radii, or 0.3 Å with H.", "binding": "It is bonded to 3 Mo of the surface.", "bonds_to_the_surface": {"adsorbate N to surface Mo (which had bonds to 6 Se)": {"ang": [2.01, 2.01, 2.01], "bond_index_ICOBI": [0.69, 0.69, 0.69]}}, "height_of_its_lowest_N_over_the_outermost_Se_ang": -1.67, "largest_move_in_the_slab_but_for_H_ang": {"Se": 0.14}, "shortest_distance_to_its_periodic_images_ang": 13.22}, "parts_of_the_energy_eV": {"straining_the_slab": 0.66, "joining_the_two_in_those_shapes": -2.54}, "rVV10's_term_within_the_whole_eV": -0.15, "bader_charges_e": {"net_on_the_adsorbate's_atoms": -1.05, "at_its_closest_bonds_before_and_after": {"surface Mo (which had bonds to 6 Se)": [1.08, 1.3]}}, "shift_of_the_vacuum_level_on_adsorption_eV": 0.0, "moments_muB": {"free_adsorbate": 3.0, "clean_slab": 0.0, "slab_with_the_adsorbate": 1.0, "of_which_on_the_adsorbate_by_hirshfeld": 0.54, "largest_on_an_atom_of_the_slab": {"Se": 0.08}}, "vibrations": {"about": "Harmonic and unscaled. The slab is fixed. Modes against the surface are rough, and those under 100 cm⁻¹ aren't listed.", "adsorbed_per_cm": [712, 712, 408], "change_of_zero_point_energy_on_adsorption_eV": 0.11}, "structure": {"about": "In Å, from the slab's nearest atom, with z along the outward normal.", "cell_ang": [[13.222, 0.0, 0.0], [-6.611, 11.45, 0.0], [0.0, 0.0, 20.0]], "adsorbate": ["N -1.74 1.00 0.00"], "nearest_atoms_of_the_slab": ["Mo 0.00 0.00 0.00", "Mo -1.74 3.01 -0.01", "Mo -3.47 0.00 -0.01", "Se -3.48 2.01 1.68", "Se 0.01 2.00 -1.69", "Se 0.01 2.01 1.68", "Se -1.74 -1.01 1.68", "Se -1.73 -1.01 -1.69", "Se -3.48 2.01 -1.69", "Mo -5.09 2.94 -0.01", "Mo 1.62 2.94 0.00", "Mo -1.73 -2.87 -0.01"]}}, "orbital_levels_from_the_vacuum_eV": {"about": "A thin slab's edges differ from a thick crystal's, and may be those of either face. An empty level within 1.2 eV of the vacuum is left out.", "r²SCAN+rVV10": {"clean_slab_over_the_whole_zone": {"highest_filled": -5.58, "lowest_empty": -4.02}, "free_adsorbate": {"highest_filled": -8.85, "lowest_empty": -3.11}, "with_the_adsorbate_on_the_mesh": {"highest_filled": -5.14, "lowest_empty": -3.96, "shares_of_those_on_the_adsorbate": [0.32, 0.01]}}, "HSE06": {"clean_slab_over_the_whole_zone": {"highest_filled": -5.73, "lowest_empty": -3.82}, "free_adsorbate": {"highest_filled": -9.79, "lowest_empty": -2.74}, "with_the_adsorbate_on_the_mesh": {"highest_filled": -5.46, "lowest_empty": -3.72, "shares_of_those_on_the_adsorbate": [0.3, 0.01]}}}, "runs_below": "They are those on the slab with its adsorbate, and any that ran out of memory. The references' had like inputs, and are left out with their warnings. The first steps were stopped after six on purpose, which the DFT code can call a failure.", "run_times": ["search for poses with the learned potential PET-MAD-S 1.6.0 and D3 (49 atoms): 202 s on 16 vCPUs (AMD EPYC).", "r²SCAN+rVV10 first steps from several poses in the DFT code, 2 runs (49 atoms): 1,273 to 3,922 s each on 8 vCPUs (Intel Xeon).", "relaxations with a learned potential, and not DFT (49 atoms): 6 s on one shared H100.", "r²SCAN+rVV10 forces at displaced structures, for vibrations, in the DFT code (49 atoms): 536 s on 8 vCPUs (AMD EPYC).", "r²SCAN+rVV10 single point, 2 runs (49 atoms): 753 to 912 s each on 8 vCPUs (Intel Xeon).", "rev-vdW-DF2 and RPBE single points, 2 runs (49 atoms): 304 to 1,040 s each on 8 vCPUs (AMD EPYC, Intel Xeon).", "HSE06 single point (49 atoms): 1,019 s on 16 vCPUs (AMD EPYC).", "run in the DFT code that needed more memory, 3 runs: 2,470 to 10,234 s each on 16 vCPUs (AMD EPYC).", "ωB97M-V single point, 2 runs (49 atoms): 5,521 to 9,721 s each on 32 vCPUs (AMD EPYC, Intel Xeon).", "HSE06 single point (49 atoms): 1,488 s on 32 vCPUs (AMD EPYC)."]}